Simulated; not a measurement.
{"series": "Ions by the loss of H from Mo(EtCp)ₙH2, in the gas", "what_changes": "the number of EtCp ligands, n", "about": "These values are gathered from the members' own records, and the series may have further members that aren't given here. A pair of members is compared in the methods that have both. The methods disagree on it if two put it in opposite orders, each by more than any stated margin, and it's otherwise too close to tell if one is within that margin. Signs are counted likewise. A percentage is null where the mean size is within the margin. Agreement between methods doesn't show that they're right.", "quantities": [{"quantity": "the threshold at 0 K of dissociative attachment, with the electron on what is lost, in eV", "methods_and_checks": ["A threshold is the least energy that an electron has to bring for the parts at rest, with no barrier or resonance calculated, and a negative one means that the step gives out energy. Single points in PySCF, in a triple-zeta basis with diffuse functions (quadruple zeta for CCSD(T)), on ωB97X-D3(BJ) structures, with a shared spin–orbit shift and, unless the value is vertical, zero-point energy. A member may never have been made. Each ion has the lowest form that any start reached. Other isomers weren't searched for, and may lie lower. Thresholds of attachment aren't checked against measurements."], "members": [{"member": "e⁻ + MoH2 → MoH + H⁻", "ωB97M-V": 1.68, "PBE0-D3(BJ)": 1.72, "r²SCAN-D4": 1.69, "B2GP-PLYP-D3(BJ)": 1.84, "CCSD(T)": 1.66}, {"member": "e⁻ + Mo(EtCp)H2 → Mo(EtCp)H + H⁻", "note": "The quintet of Mo(EtCp)H lies too close to its triplet to be sure of its spin.", "ωB97M-V": 2.09, "PBE0-D3(BJ)": 2.17, "r²SCAN-D4": 2.17, "B2GP-PLYP-D3(BJ)": 2.16, "CCSD(T)": 2.04}, {"member": "e⁻ + Mo(EtCp)2H2 → Mo(EtCp)2H + H⁻", "ωB97M-V": 2.0, "PBE0-D3(BJ)": 2.11, "r²SCAN-D4": 2.09, "B2GP-PLYP-D3(BJ)": 2.38}], "agreement": {"margin": 0.05, "all methods": {"on_each_member's_sign": {"agree": 3, "disagree": 0}, "on_each_pair's_order": {"agree": 2, "disagree": 1}}, "PBE0-D3(BJ) against ωB97M-V": {"on_each_member's_sign": {"agree": 3, "disagree": 0}, "on_each_pair's_order": {"agree": 3, "disagree": 0}, "mean_difference": 0.0767, "mean_absolute_difference_as_percent_of_the_mean_size": 4.0, "mean_absolute_difference_in_changes_between_members_as_percent_of_their_mean_size": 17.1}, "r²SCAN-D4 against ωB97M-V": {"on_each_member's_sign": {"agree": 3, "disagree": 0}, "on_each_pair's_order": {"agree": 3, "disagree": 0}, "mean_difference": 0.06, "mean_absolute_difference_as_percent_of_the_mean_size": 3.1, "mean_absolute_difference_in_changes_between_members_as_percent_of_their_mean_size": 19.5}, "B2GP-PLYP-D3(BJ) against ωB97M-V": {"on_each_member's_sign": {"agree": 3, "disagree": 0}, "on_each_pair's_order": {"agree": 2, "disagree": 1}, "mean_difference": 0.203, "mean_absolute_difference_as_percent_of_the_mean_size": 10.6, "mean_absolute_difference_in_changes_between_members_as_percent_of_their_mean_size": 75.6}, "CCSD(T) against ωB97M-V": {"on_each_member's_sign": {"agree": 2, "disagree": 0}, "on_each_pair's_order": {"agree": 1, "disagree": 0}, "mean_difference": -0.035, "mean_absolute_difference_as_percent_of_the_mean_size": 1.9, "mean_absolute_difference_in_changes_between_members_as_percent_of_their_mean_size": 7.3}}}, {"quantity": "the threshold at 0 K of dissociative ionisation, in eV", "methods_and_checks": ["A threshold is the least energy that an electron has to bring for the parts at rest, with no barrier or resonance calculated, and a negative one means that the step gives out energy. Single points in PySCF, in a triple-zeta basis with diffuse functions (quadruple zeta for CCSD(T)), on ωB97X-D3(BJ) structures, with a shared spin–orbit shift and, unless the value is vertical, zero-point energy. A member may never have been made. Each ion has the lowest form that any start reached. Other isomers weren't searched for, and may lie lower. The check that follows covers only the members that are marked as within it. On 16 measured thresholds of dissociative ionisation (of halomethanes, three hydrides and three carbonyls), ωB97M-V is off by a mean of 0.25 eV (2.1%), which passes the limit of 3% that was set beforehand, as do its trends."], "members": [{"member": "e⁻ + MoH2 → MoH⁺ + H + 2 e⁻", "ωB97M-V": 9.92, "PBE0-D3(BJ)": 10.02, "r²SCAN-D4": 10.29, "B2GP-PLYP-D3(BJ)": 9.9, "CCSD(T)": 10.03}, {"member": "e⁻ + Mo(EtCp)2H2 → Mo(EtCp)2H⁺ + H + 2 e⁻", "note": "The methods disagree on the spin of Mo(EtCp)2H⁺: the singlet is lower in B2GP-PLYP-D3(BJ), by up to 0.21 eV. The relaxed Mo(EtCp)2H⁺ is taken as the triplet in every method.", "ωB97M-V": 8.58, "PBE0-D3(BJ)": 8.45, "r²SCAN-D4": 8.54, "B2GP-PLYP-D3(BJ)": 8.75}], "agreement": {"margin": 0.05, "all methods": {"on_each_member's_sign": {"agree": 2, "disagree": 0}, "on_each_pair's_order": {"agree": 1, "disagree": 0}}, "PBE0-D3(BJ) against ωB97M-V": {"on_each_member's_sign": {"agree": 2, "disagree": 0}, "on_each_pair's_order": {"agree": 1, "disagree": 0}, "mean_difference": -0.015, "mean_absolute_difference_as_percent_of_the_mean_size": 1.2, "mean_absolute_difference_in_changes_between_members_as_percent_of_their_mean_size": 17.2}, "r²SCAN-D4 against ωB97M-V": {"on_each_member's_sign": {"agree": 2, "disagree": 0}, "on_each_pair's_order": {"agree": 1, "disagree": 0}, "mean_difference": 0.165, "mean_absolute_difference_as_percent_of_the_mean_size": 2.2, "mean_absolute_difference_in_changes_between_members_as_percent_of_their_mean_size": 30.6}, "B2GP-PLYP-D3(BJ) against ωB97M-V": {"on_each_member's_sign": {"agree": 2, "disagree": 0}, "on_each_pair's_order": {"agree": 1, "disagree": 0}, "mean_difference": 0.075, "mean_absolute_difference_as_percent_of_the_mean_size": 1.0, "mean_absolute_difference_in_changes_between_members_as_percent_of_their_mean_size": 14.2}}}, {"quantity": "the threshold at 0 K of dissociative attachment, with the electron on what remains, in eV", "methods_and_checks": ["A threshold is the least energy that an electron has to bring for the parts at rest, with no barrier or resonance calculated, and a negative one means that the step gives out energy. Single points in PySCF, in a triple-zeta basis with diffuse functions (quadruple zeta for CCSD(T)), on ωB97X-D3(BJ) structures, with a shared spin–orbit shift and, unless the value is vertical, zero-point energy. A member may never have been made. Each ion has the lowest form that any start reached. Other isomers weren't searched for, and may lie lower. Thresholds of attachment aren't checked against measurements."], "members": [{"member": "e⁻ + MoH2 → MoH⁻ + H", "note": "The methods disagree on the spin of MoH⁻: the septet is lower in PBE0-D3(BJ) and r²SCAN-D4, by up to 0.05 eV. The relaxed MoH⁻ is taken as the quintet in every method. In the reference determinant of CCSD(T), MoH⁻ is a mixture of spins (⟨S²⟩ is 6.57, against 6.00 for a pure quintet), which makes CCSD(T) and B2GP-PLYP-D3(BJ) less sure.", "ωB97M-V": 1.91, "PBE0-D3(BJ)": 1.95, "r²SCAN-D4": 2.01, "B2GP-PLYP-D3(BJ)": 1.93, "CCSD(T)": 1.81}, {"member": "e⁻ + Mo(EtCp)2H2 → Mo(EtCp)2H⁻ + H", "ωB97M-V": 2.15, "PBE0-D3(BJ)": 2.09, "r²SCAN-D4": 2.11, "B2GP-PLYP-D3(BJ)": 2.04}], "agreement": {"margin": 0.05, "all methods": {"on_each_member's_sign": {"agree": 2, "disagree": 0}, "on_each_pair's_order": {"agree": 1, "disagree": 0}}, "PBE0-D3(BJ) against ωB97M-V": {"on_each_member's_sign": {"agree": 2, "disagree": 0}, "on_each_pair's_order": {"agree": 1, "disagree": 0}, "mean_difference": -0.01, "mean_absolute_difference_as_percent_of_the_mean_size": 2.5, "mean_absolute_difference_in_changes_between_members_as_percent_of_their_mean_size": 41.7}, "r²SCAN-D4 against ωB97M-V": {"on_each_member's_sign": {"agree": 2, "disagree": 0}, "on_each_pair's_order": {"agree": 1, "disagree": 0}, "mean_difference": 0.03, "mean_absolute_difference_as_percent_of_the_mean_size": 3.4, "mean_absolute_difference_in_changes_between_members_as_percent_of_their_mean_size": 58.3}, "B2GP-PLYP-D3(BJ) against ωB97M-V": {"on_each_member's_sign": {"agree": 2, "disagree": 0}, "on_each_pair's_order": {"agree": 1, "disagree": 0}, "mean_difference": -0.045, "mean_absolute_difference_as_percent_of_the_mean_size": 3.2, "mean_absolute_difference_in_changes_between_members_as_percent_of_their_mean_size": 54.2}}}]}